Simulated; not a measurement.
{"formula": "Cs2KFeF6", "space_group": "Fm-3m", "property": "phonon spectrum", "method": {"name": "harmonic phonons by finite displacements in r²SCAN+U", "program": "The DFT code for the forces and phonopy 4.13 for the interpolation, with our own scripts for the force constants and sums", "known_error": "In our tests of r²SCAN on magnetic insulators, mostly with a U, the highest optical frequency at Γ, without any longitudinal shift, was typically 1% from the measured one and at worst 35% (17 crystals), and the entropy, which lacks the spins' part, up to 22% too low (4)."}, "notes": ["The force constants are from frozen waves at 6 distinct wavevectors, on a superlattice that is at least 18 Å across.", "The LO–TO splitting is from Born charges and ε∞ found by perturbation theory with PBEsol+U, on the crystal as relaxed in PBEsol+U, with a U of 3.5 eV on Fe, so the longitudinal modes and the highest frequency are less sure than the rest.", "The sums over the modes are given whether or not the crystal survives to each temperature, and leave out anharmonicity, thermal expansion and the spins' part.", "An instability between the calculated wavevectors could be missed, as could a weak one to a uniform strain.", "The Debye temperature is that of a Debye spectrum with the same mean frequency, and can lie far from the usual one, which rests on the sound waves.", "The dispersion's lines are in the reciprocal axes of the conventional cell, and run from Γ up to the wave that doubles the primitive cell. A point with * is interpolated, which is least sure for the lowest branches, and can make a real mode imaginary. At ζ = 0 the longitudinal modes have their shift for that direction.", "The remaining notes are on the crystal's structure and ground state.", "In our tests on five chlorides and bromides, the gap in r²SCAN with a U was up to 1.5 eV too narrow. We have tested no fluoride, whose gap may be several eV too narrow.", "r²SCAN+U can choose the wrong magnetic order, or give one to a crystal that really has none."], "caution": "The crystal's structure or ground state is in some doubt; see the notes after the results.", "values": {"has_imaginary_modes": false, "highest_frequency_cm-1": 514, "optical_frequencies_at_gamma_cm-1": [65, 65, 65, 71, 71, 71, 84, 84, 84, 151, 151, 151, 163, 163, 163, 235, 235, 235, 263, 263, 263, 368, 368, 450, 450, 450, 514], "frequencies_at_zone_boundary_cm-1": {"L": [52, 52, 56, 56, 62, 66, 77, 85, 85, 99, 99, 124, 149, 156, 156, 160, 160, 163, 232, 232, 258, 259, 259, 282, 371, 371, 447, 447, 508, 512], "X": [53, 53, 53, 62, 62, 72, 72, 76, 81, 91, 91, 103, 155, 155, 159, 161, 164, 164, 229, 229, 258, 268, 268, 297, 367, 406, 450, 450, 466, 511]}, "dispersion_cm-1": {"(ζ, 0, 0)": {"ζ = 0": [0, 0, 0, 65, 65, 65, 71, 71, 71, 84, 84, 102, 151, 151, 151, 163, 163, 198, 235, 235, 235, 263, 263, 277, 368, 368, 450, 450, 509, 514], "ζ = 1/2": [34, 34, 60, 60, 64, 64, 74, 79, 79, 82, 82, 128, 154, 154, 155, 163, 163, 165, 232, 232, 247, 266, 266, 285, 368, 379, 450, 450, 498, 513], "ζ = 1": [53, 53, 53, 62, 62, 72, 72, 76, 81, 91, 91, 103, 155, 155, 159, 161, 164, 164, 229, 229, 258, 268, 268, 297, 367, 406, 450, 450, 466, 511]}, "(ζ, ζ, 0)": {"ζ = 0": [0, 0, 0, 65, 65, 65, 71, 71, 71, 84, 84, 102, 151, 151, 151, 163, 163, 198, 235, 235, 235, 263, 263, 277, 368, 368, 450, 450, 509, 514], "ζ = 1/2": [46, 49, 58, 60, 65, 67, 80, 82, 84, 85, 99, 119, 151, 156, 158, 159, 162, 165, 232, 238, 240, 259, 277, 282, 371, 376, 447, 453, 497, 512], "ζ = 1": [53, 53, 53, 62, 62, 72, 72, 76, 81, 91, 91, 103, 155, 155, 159, 161, 164, 164, 229, 229, 258, 268, 268, 297, 367, 406, 450, 450, 466, 511]}, "(ζ, ζ, ζ)": {"ζ = 0": [0, 0, 0, 65, 65, 65, 71, 71, 71, 84, 84, 102, 151, 151, 151, 163, 163, 198, 235, 235, 235, 263, 263, 277, 368, 368, 450, 450, 509, 514], "ζ = 1/4*": [35, 35, 53, 63, 63, 63, 73, 78, 78, 91, 91, 105, 150, 155, 155, 161, 161, 184, 233, 233, 247, 261, 261, 280, 369, 369, 449, 449, 508, 514], "ζ = 1/2": [52, 52, 56, 56, 62, 66, 77, 85, 85, 99, 99, 124, 149, 156, 156, 160, 160, 163, 232, 232, 258, 259, 259, 282, 371, 371, 447, 447, 508, 512]}}, "density_of_states": {"bin_width_cm-1": 40, "percent_of_modes": [1, 23, 15, 13, 7, 7, 10, 4, 0, 7, 0, 7, 6]}, "mean_frequency_cm-1": 201, "mean_frequency_by_element_cm-1": {"Cs": 62, "K": 158, "Fe": 280, "F": 241}, "debye_temperature_of_the_mean_frequency_K": 385, "widest_gap_cm-1": 70, "branch_groups": [{"branches": 12, "range_cm-1": [0, 130], "kinetic_energy_percent": {"Cs": 49, "F": 39}}, {"branches": 6, "range_cm-1": [149, 198], "kinetic_energy_percent": {"F": 58, "K": 41}}, {"branches": 6, "range_cm-1": [229, 297], "kinetic_energy_percent": {"F": 82, "Fe": 16}}, {"branches": 2, "range_cm-1": [367, 406], "kinetic_energy_percent": {"F": 99}}, {"branches": 4, "range_cm-1": [447, 514], "kinetic_energy_percent": {"F": 74, "Fe": 26}}], "zero_point_energy_meV_per_atom": 37.3, "vibrational_free_energy_meV_per_atom": {"50 K": 36, "100 K": 32, "200 K": 12, "298 K": -18, "600 K": -152, "1000 K": -388}, "vibrational_entropy_J_per_K_mol_atoms": {"50 K": 5.0, "100 K": 12.9, "200 K": 25.1, "298 K": 33.6, "600 K": 50.1, "1000 K": 62.6}, "isochoric_heat_capacity_J_per_K_mol_atoms": {"50 K": 8.3, "100 K": 14.5, "200 K": 20.3, "298 K": 22.5, "600 K": 24.3, "1000 K": 24.7}, "isochoric_specific_heat_at_298_K_J_per_g_K": 0.473, "mean_on_site_force_constant_N_per_m": {"Cs": 34, "K": 62, "Fe": 335, "F": 87}, "rms_displacement_along_one_axis_at_298_K_Å": {"Cs": 0.133, "K": 0.109, "Fe": 0.093, "F": 0.15}, "rms_displacement_along_one_axis_at_0_K_Å": {"Cs": 0.047, "K": 0.055, "Fe": 0.042, "F": 0.074}}, "structure": {"cell": {"a": 9.044}, "sites": [["Cs", "8c", 0.25, 0.25, 0.25], ["K", "4a", 0, 0, 0], ["Fe", "4b", 0.5, 0.5, 0.5], ["F", "24e", 0.2844, 0, 0]], "relaxed_in": "r²SCAN+U (U = 2.5 eV on Fe)", "starting_structure": "a calculated one from the Materials Project"}, "ground_state": {"method": "r²SCAN+U", "program": "dft", "energy_above_hull_meV_per_atom": 0, "magnetic_order": "ferromagnetic", "kind_of_order_is_decided_in_this_method": false}, "notes_on_the_results": {"notes": ["The optical frequencies at Γ are without the shift of the longitudinal modes, which takes none above the highest.", "The zone's boundary is listed only where a wave doubles the cell. The softest mode there has 87% of its kinetic energy on Cs, and moves the atoms mostly across the wavevector. Cs moves furthest.", "The forces are those of its calculated ferromagnetic order at 0 K.", "The remaining notes are on the crystal's structure and ground state.", "The magnetic order is undecided, since the lowest states are too close to rank with confidence.", "The gap depends on the order: in r²SCAN+U and on the same k-points, another state, with opposed spins and no net moment, has a gap that is 0.09 eV wider."]}, "run_times": {"this_property": ["r²SCAN+U single point, 5 runs (10 atoms, 4×4×4 k-mesh, spin-polarised): 11 to 27 s each on 4 vCPUs (AMD EPYC), summing to 2.0 min.", "r²SCAN+U single point, 20 runs (spin-polarised): from 14 s (20 atoms, 32 k-points) to 34 s (40 atoms, 16 k-points) on 16 vCPUs (AMD EPYC), summing to 8.5 min.", "PBEsol+U single point, 2 runs (10 atoms, spin-polarised): 7 s (4×4×4 k-mesh) and 8 s (6×6×6 k-mesh) on 4 vCPUs (AMD EPYC).", "PBEsol+U relaxation (10 atoms, 4×4×4 k-mesh, spin-polarised, 5 steps): 11 s on 4 vCPUs (AMD EPYC).", "PBEsol+U single point with band energies, 3 runs (10 atoms, 6×6×6 k-mesh, spin-polarised): from 9 s (bands at 11 k-points) to 11 s (bands at 20 k-points) on 4 vCPUs (AMD EPYC), summing to 31 s.", "PBEsol+U DFPT permittivity and Born charges with their ground state (10 atoms, 4×4×4 k-mesh, further k-points of its own for the field's response, spin-polarised): 27 s on 4 vCPUs (AMD EPYC).", "phonopy, phonon spectrum and thermal properties from given force constants (10 atoms): 2 s on 4 vCPUs (AMD EPYC).", "phonopy, phonon density of states from given force constants (10 atoms): 2 s on 4 vCPUs (AMD EPYC).", "phonopy, phonon dispersion from given force constants (10 atoms): 2 s on 4 vCPUs (AMD EPYC).", "Together these used 2.5 vCPU-hours."]}}